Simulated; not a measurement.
{"formula": "Ag3TaS4", "space_group": "P-43m", "property": "second-order optical susceptibility", "method": {"name": "r²SCAN perturbation theory to third order, for the electrons at low frequency with the ions held, on the structure from r²SCAN+rVV10", "program": "The DFT code, with our own scripts for the figures over directions", "known_error": "In our tests on 17 crystals with gaps over 1.5 eV in r²SCAN, a main entry was typically 15% from the one measured with infrared light and at worst 3 times it, in NaNO₂, and small entries were far rougher."}, "notes": ["The response has local fields but no excitons, and keeps r²SCAN's own gap, which is about 2.1 eV on its k-mesh, though a mesh can miss the band edges.", "d is half of χ⁽²⁾, in Voigt's notation with x, y and z along a, b and c. Symmetry, and Kleinman's at low frequency, gives the entries that aren't listed, and all change sign in the inverted crystal.", "A powder's d is Kurtz and Perry's root mean square over orientations, which ignores phase matching. The largest d is a size, without its sign.", "Miller's ratio is the powder's d over the cube of the mean linear susceptibility.", "A direction in square brackets is a lattice vector's.", "The values leave out spin–orbit coupling.", "The remaining notes are on the crystal's structure and ground state.", "r²SCAN+rVV10 puts Cu's and Ag's filled d levels too high, so such a compound's gap is typically 0.6 to 1.1 eV too narrow, and can close."], "structure": {"cell": {"a": 6.015}, "sites": [["Ag", "3c", 0, 0.5, 0.5], ["Ta", "1b", 0.5, 0.5, 0.5], ["S", "4e", 0.2762, 0.2762, 0.2762]], "relaxed_in": "r²SCAN+rVV10", "starting_structure": "a calculated one, made by putting other elements into a structure from the Materials Project or the Crystallography Open Database and relaxing it with the learned potential PET-OMat"}, "values": {"powder_d_pm_per_V": 2.4, "largest_d_with_pump_and_harmonic_polarised_alike_pm_per_V": 3.29, "light_polarised_for_that_d": "along [111]", "d_pm_per_V": {"d14": -2.84}, "refractive_index": 2.135, "miller_ratio_pm_per_V": 0.053}, "ground_state": {"method": "r²SCAN+rVV10", "program": "dft", "energy_above_hull_meV_per_atom": 34, "magnetic_order": "none"}, "run_times": {"this_property": ["r²SCAN DFPT Raman tensors and χ⁽²⁾ with their ground state (8 atoms, 4×4×4 k-mesh, further k-points of its own for the field's response): 21 s on 16 vCPUs (AMD EPYC)."]}}